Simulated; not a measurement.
{"title": "First ligand exchange, on amorphous SiO₂ with 4.1 OH per nm²: SiH₄ binds at O–H and loses H as H₂", "sort": "first ligand exchange", "process": "Steps of this sort occur in a precursor's half-cycle of atomic layer deposition. These molecules and this surface are one of many combinations that were calculated for comparison, and need not be a working process.", "equation": "O–H* + SiH₄ → O–SiH₃* + H₂", "notation": "A star marks what is bound to the surface.", "surface": "amorphous SiO₂ with 4.1 OH per nm²", "molecules": ["SiH₄, silane", "H₂, hydrogen"], "series": [{"series": "on several surfaces: SiH₄ binds at X–H and loses H as H₂", "what_changes": "the surface", "here": "amorphous SiO₂ with 4.1 OH per nm²"}, {"series": "on amorphous SiO₂ with 4.1 OH per nm²: SiL₄ binds at O–H and loses L as HL", "what_changes": "the ligand L", "here": "H"}, {"series": "on amorphous SiO₂ with 4.1 OH per nm²: a precursor of Si binds at O–H and loses H as H₂", "what_changes": "the rest of the precursor", "here": "SiH₄"}], "method": {"slab": "The slab was cut from a glass that the learned potential PET-MAD-S 1.6 quenched from the melt, and that r²SCAN+rVV10 relaxed to zero stress. Its lower part is held, and the cut bonds there are capped with H or OH. That potential chose which silanols to condense, and annealed the top, and r²SCAN+rVV10 then chose among several forms. This is one patch of 1.5 nm² of one glass, whose sites differ from each other and from other patches'. It has strained small rings, and hollows about 5 Å deep. For this record DFT relaxed all but the 34 held atoms of the slab's 101 (Si₂₉H₁₂O₆₀), in a periodic cell of 12.05 by 12.04 Å at 91° (1.45 nm²) that is 27.5 Å high.", "dft": "Plane-wave PAW DFT in our DFT code, with a cutoff of 540 eV (around which the plane waves fade out), the Γ point alone, Gaussian smearing of 0.01 eV and a dipole correction. Each gas is one molecule in a box, at the same cutoff. Structures were converged on r²SCAN+rVV10's own forces, to 0.03 eV/Å unless a doubt says otherwise, by our optimiser, in which a learned potential only chooses the next point. Each energy is then a single point with a search for lower electronic states, magnetic ones included. The values in HSE06-D3(BJ), rev-vdW-DF2, RPBE and ωB97M-V are such single points on r²SCAN+rVV10's structures, and not those methods' own minima or saddles. RPBE has no dispersion term, so can put a state that dispersion binds, as it does a large adsorbed molecule, far too high.", "search": "Paths were searched with the potential PET-MAD (PET-MAD-S 1.6, learned from r²SCAN without spin), with D3(BJ) added. From 14 choices of reacting atoms it relaxed 220 poses with the bonds half made, tried to climb from 32 of them to saddles, and drove the bonds from 20 other starts, and found 52 paths, repeats included. The choices were of these sorts: at an OH bonded to one Si, with that group's own hydrogen; at an OH bonded to one Si, whose proton is passed on by an OH bonded to one Si. A second learned potential made 192 further searches for saddles and relaxed 200 poses of the adsorbed gas. 9 of the lowest paths were then tried in DFT. The record gives one that runs downhill from the gas if there is one, and otherwise the lowest, preferring those without side reactions. Each saddle has a negative curvature in DFT, and was followed down on both sides. A lower path, or another reaction altogether, may exist. Any barrier between the gas and the path's start wasn't searched for in DFT.", "clusters": "A value “on a cluster” is the slab's in ωB97M-V, plus the named method's less ωB97M-V's on H12O2Si3, which is cut from each structure around the reacting atoms, with H on its 6 cut bonds. A gas is its own cluster. Those runs are our DFT code's, all-electron and scalar-relativistic, with the functionals in x2c-TZVPPall with added diffuse functions, and with no counterpoise correction. CCSD(T) is on restricted Hartree–Fock orbitals, with a frozen core and frozen natural orbitals, in x2c-TZVPPall, and MP2 adds the step to x2c-QZVPPall with diffuse functions, without extrapolating. Whatever the cluster leaves out, such as most of a molecule's binding by dispersion, stays the hybrid's. As a test of the cut, the change from r²SCAN+rVV10 to ωB97M-V in the barrier differs by 0.00 eV between cluster and slab, or 0% of that value.", "zero_point_terms": "They are harmonic, from the vibrations of 11 atoms at and around the reacting bonds, with all the others held. Each is for r²SCAN+rVV10's own states, and needn't suit a method whose value is between others.", "warnings": "The optimiser's points go through the program's interface for dynamics, which can warn of a trajectory's energy whenever the search jumps to an unrelated structure. A real change of electronic state at a given structure shows against its single point, and is then listed as a doubt."}, "known_errors": ["This sort of step missed our check against measurements. Against 4 measured apparent activation energies, of silanes with silica's OH and of water with Al–CH₃, with zero-point terms added, r²SCAN+rVV10 was off by 0.27 eV on average (31% of their mean size), and too low in 2. On the same structures the error was 0.26 eV (30%) in HSE06-D3(BJ), 0.28 eV (33%) in rev-vdW-DF2, 0.48 eV (56%) in RPBE. Of 5 differences over 0.3 eV between those cases, r²SCAN+rVV10 had the right sign in 3, and was off by 0.45 eV (55%) on average. One reference was measured in supercritical CO₂, and one is our slope through two measured rates. No barrier of a metal precursor, or on a nitride, was checked. As a rough test of energies, one molecule's ligand exchanges in r²SCAN+rVV10 released this share of a whole cycle's measured heat, which includes the film's condensation: 72% for Al₂O₃.", "In 97 random steps of this kind, searched with one potential, a second search with twice the tries found a path more than 0.1 eV lower, or one with no barrier, in 16, where barriers averaged 0.9 eV. Three slower ones hadn't ended, and neither search can find a mechanism that wasn't among its routes.", "On our structures, mostly of non-metals, VASP's single points repeated 133 of r²SCAN+rVV10's barriers to 0.008 eV on average (1% of their mean size), and 159 reaction energies to 0.012 eV (1%). A finer k-mesh moved such values by under 0.01 eV on average (under 1%), and by 0.17 eV at most.", "Energies are electronic ones, extrapolated to no smearing, with no zero-point, thermal or entropy terms and no spin–orbit coupling. They hold for this slab and coverage, and the slab's size wasn't varied for this case."], "reacting_bonds": {"site_and_mechanism": "at an OH bonded to one Si, whose proton is passed on by an OH bonded to one Si", "bonds_to_form": ["H99–H104", "Si102–O96", "H97–O98"], "bonds_to_break": ["O98–H99", "Si102–H104", "O96–H97"]}, "outcome": "One saddle was found on the path.", "values": [{"quantity": "barrier", "definition": "The energy of the saddle less that of the adsorbed complex. The path itself starts 0.10 eV above the latter, and no barrier between those two was calculated.", "eV": {"r²SCAN+rVV10": 1.5, "CCSD(T) on a cluster": 1.87, "HSE06-D3(BJ)": 1.64, "rev-vdW-DF2": 1.48, "RPBE": 1.53, "ωB97M-V": 1.82}, "agreement": "The slab's 4 methods with dispersion span 0.34 eV, or 23% of r²SCAN+rVV10's value.", "zero_point_term_to_add_eV": {"r²SCAN+rVV10": -0.13}}, {"quantity": "saddle's energy from the gas", "definition": "The energy of the saddle less that of the reactants apart. It's negative where the saddle lies below the gas's level.", "eV": {"r²SCAN+rVV10": 1.17, "CCSD(T) on a cluster": 1.51, "HSE06-D3(BJ)": 1.23, "rev-vdW-DF2": 1.17, "RPBE": 1.67, "ωB97M-V": 1.45}, "agreement": "The slab's 4 methods with dispersion agree on the sign, and span 0.28 eV, or 24% of r²SCAN+rVV10's value. RPBE, without dispersion, has the same sign as r²SCAN+rVV10.", "zero_point_term_to_add_eV": {"r²SCAN+rVV10": -0.08}}, {"quantity": "reverse barrier", "definition": "The energy of the saddle less that of the path's end.", "eV": {"r²SCAN+rVV10": 2.03, "CCSD(T) on a cluster": 2.42, "HSE06-D3(BJ)": 2.07, "rev-vdW-DF2": 2.03, "RPBE": 2.21, "ωB97M-V": 2.33}, "agreement": "The slab's 4 methods with dispersion span 0.30 eV, or 15% of r²SCAN+rVV10's value.", "zero_point_term_to_add_eV": {"r²SCAN+rVV10": 0.03}}, {"quantity": "largest rise", "definition": "Each method's own largest rise from one state to a later one, between the reactants and the products, among the states that it calculated. In r²SCAN+rVV10 it's from the adsorbed complex to the saddle.", "eV": {"r²SCAN+rVV10": 1.5, "CCSD(T) on a cluster": 1.87, "HSE06-D3(BJ)": 1.64, "rev-vdW-DF2": 1.48, "RPBE": 1.67, "ωB97M-V": 1.82}, "agreement": "The slab's 4 methods with dispersion span 0.34 eV, or 23% of r²SCAN+rVV10's value.", "zero_point_term_to_add_eV": {"r²SCAN+rVV10": -0.13}}, {"quantity": "adsorption energy", "definition": "The energy of the adsorbed complex less that of the reactants apart. It's negative where the gas binds, before it reacts. Only places near the reacting sites were searched.", "eV": {"r²SCAN+rVV10": -0.33, "CCSD(T) on a cluster": -0.36, "HSE06-D3(BJ)": -0.41, "rev-vdW-DF2": -0.31, "RPBE": 0.14, "ωB97M-V": -0.37}, "agreement": "The slab's 4 methods with dispersion agree on the sign, and span 0.10 eV, or 30% of r²SCAN+rVV10's value. RPBE, without dispersion, has the opposite sign to r²SCAN+rVV10.", "zero_point_term_to_add_eV": {"r²SCAN+rVV10": 0.04}}, {"quantity": "reaction energy", "definition": "The energy of the products apart less that of the reactants apart. It's negative where the step releases energy. The surface after was relaxed from this path's end, and may not be in its lowest form.", "eV": {"r²SCAN+rVV10": -0.83, "CCSD(T) on a cluster": -0.88, "HSE06-D3(BJ)": -0.78, "rev-vdW-DF2": -0.82, "RPBE": -0.54, "ωB97M-V": -0.84}, "agreement": "The slab's 4 methods with dispersion agree on the sign, and span 0.06 eV, or 7% of r²SCAN+rVV10's value. RPBE, without dispersion, has the same sign as r²SCAN+rVV10.", "zero_point_term_to_add_eV": {"r²SCAN+rVV10": -0.16}}, {"quantity": "reaction energy to the lowest product found", "definition": "The same equation's energy, to the lowest product of a separate search over sites and conformers, which a learned potential proposed and DFT relaxed. No path to that product was calculated. This case's series take this value. Its route or site, before it relaxed: at an OH bonded to one Si, with that group's own hydrogen. In it O92 is bonded to Si71 and Si102; Si102 is bonded to H104, H106, H105 and O92.", "eV": {"r²SCAN+rVV10": -0.98, "HSE06-D3(BJ)": -0.96, "rev-vdW-DF2": -0.96, "RPBE": -0.58, "ωB97M-V": -0.97}, "agreement": "The slab's 4 methods with dispersion agree on the sign, and span 0.02 eV, or 2% of r²SCAN+rVV10's value. RPBE, without dispersion, has the same sign as r²SCAN+rVV10."}, {"quantity": "reaction energy before anything leaves", "definition": "The energy of the path's end less that of the reactants apart.", "eV": {"r²SCAN+rVV10": -0.86, "CCSD(T) on a cluster": -0.91, "HSE06-D3(BJ)": -0.84, "rev-vdW-DF2": -0.86, "RPBE": -0.54, "ωB97M-V": -0.88}, "agreement": "The slab's 4 methods with dispersion agree on the sign, and span 0.04 eV, or 5% of r²SCAN+rVV10's value. RPBE, without dispersion, has the same sign as r²SCAN+rVV10.", "zero_point_term_to_add_eV": {"r²SCAN+rVV10": -0.11}}, {"quantity": "desorption energy of what leaves", "definition": "The energy of the products apart less that of the path's end. It includes the surface's relaxation afterwards, and no barrier to it was searched for.", "eV": {"r²SCAN+rVV10": 0.03, "CCSD(T) on a cluster": 0.04, "HSE06-D3(BJ)": 0.05, "rev-vdW-DF2": 0.04, "RPBE": 0.0, "ωB97M-V": 0.04}, "agreement": "The slab's 4 methods with dispersion agree on the sign, and span 0.02 eV.", "zero_point_term_to_add_eV": {"r²SCAN+rVV10": -0.05}}], "rate_constants": {"about": "log₁₀ of rates in s⁻¹ over one saddle at one site, by harmonic transition-state theory. Each takes its method's energies, and r²SCAN+rVV10's quantum vibrations of the atoms that the zero-point terms cover, with those under 50 cm⁻¹ raised to that. The spread is that of the methods with dispersion. It isn't the whole error, since tunnelling, other paths, anharmonic motion and the other atoms' entropy are left out. None is given where a barrier is too low for the theory, or from a molecule that the method binds by under 3kT. They haven't been checked against measurements, and aren't rates of growth or etching.", "tables": [{"of": "From the gas over the saddle. It's for a free site and an ideal gas at 1 Torr, and holds while adsorbed molecules mostly desorb again. None is given where they would mostly fill the site.", "rates": [{"celsius": 100, "log10_per_second": {"r²SCAN+rVV10": -12.5, "CCSD(T) on a cluster": -17.0, "HSE06-D3(BJ)": -13.3, "rev-vdW-DF2": -12.5, "RPBE": -19.3, "ωB97M-V": -16.3}, "spread_in_decades": 4.5}, {"celsius": 200, "log10_per_second": {"r²SCAN+rVV10": -9.5, "CCSD(T) on a cluster": -13.0, "HSE06-D3(BJ)": -10.1, "rev-vdW-DF2": -9.5, "RPBE": -14.8, "ωB97M-V": -12.4}, "spread_in_decades": 3.5}, {"celsius": 300, "log10_per_second": {"r²SCAN+rVV10": -7.5, "CCSD(T) on a cluster": -10.4, "HSE06-D3(BJ)": -8.0, "rev-vdW-DF2": -7.4, "RPBE": -11.8, "ωB97M-V": -9.9}, "spread_in_decades": 3.0}, {"celsius": 400, "log10_per_second": {"r²SCAN+rVV10": -6.0, "CCSD(T) on a cluster": -8.5, "HSE06-D3(BJ)": -6.5, "rev-vdW-DF2": -6.0, "RPBE": -9.8, "ωB97M-V": -8.1}, "spread_in_decades": 2.5}]}, {"of": "From the adsorbed complex over the saddle. The molecule can desorb instead, so this doesn't rank gases by how readily they react.", "rates": [{"celsius": 100, "log10_per_second": {"r²SCAN+rVV10": -7.2, "CCSD(T) on a cluster": -12.1, "HSE06-D3(BJ)": -9.0, "rev-vdW-DF2": -6.9, "RPBE": null, "ωB97M-V": -11.4}, "spread_in_decades": 5.2}, {"celsius": 200, "log10_per_second": {"r²SCAN+rVV10": -3.4, "CCSD(T) on a cluster": -7.2, "HSE06-D3(BJ)": -4.8, "rev-vdW-DF2": -3.2, "RPBE": null, "ωB97M-V": -6.7}, "spread_in_decades": 4.0}, {"celsius": 300, "log10_per_second": {"r²SCAN+rVV10": -0.9, "CCSD(T) on a cluster": -4.1, "HSE06-D3(BJ)": -2.1, "rev-vdW-DF2": -0.7, "RPBE": null, "ωB97M-V": -3.7}, "spread_in_decades": 3.4}, {"celsius": 400, "log10_per_second": {"r²SCAN+rVV10": 0.8, "CCSD(T) on a cluster": -1.9, "HSE06-D3(BJ)": -0.2, "rev-vdW-DF2": 1.0, "RPBE": null, "ωB97M-V": -1.5}, "spread_in_decades": 2.9}]}]}, "states": {"about": "All of these are r²SCAN+rVV10's, unless a key names another method. An atom's number is its place in the cell, and a bonded neighbour is any atom within about 1.3 times the sum of the covalent radii, which at a saddle can be a mere contact. Energies count from the surface before the step, with any arriving gas far away. An imaginary wavenumber is from DFT's curvature along a direction that the optimiser's model gave, so its size is a lower limit. Stiff vibrations are the harmonic ones above 1300 cm⁻¹, of the atoms around the reacting bonds alone. A slab's gap and edges are those of the whole thin slab at its k-points, surface states and underside included, so they aren't the material's own. Where a molecule has no bound empty level, its LUMO is a state of its box. The dipole is the whole cell's, and is positive where its positive end is on top.", "in_order": [{"state": "the surface before the step", "is": "a minimum", "lengths_Å": {"H97–O98": 2.92, "O98–H99": 0.98, "O96–H97": 0.97}, "stiff_vibrations_per_cm": [3475, 3637], "bonded_neighbours_Å": {"O96": "H97 0.97, Si72 1.63", "H97": "O96 0.97", "O98": "H99 0.98, Si74 1.59", "H99": "O98 0.98"}, "bader_charges_e": {"O96": -1.46, "H97": 0.64, "O98": -1.49, "H99": 0.66}, "gap_eV": {"r²SCAN+rVV10": 6.22, "HSE06-D3(BJ)": 7.34}, "band_edges_from_the_vacuum_eV": {"r²SCAN+rVV10": {"highest_filled": -8.15, "lowest_empty": -1.93}, "HSE06-D3(BJ)": {"highest_filled": -9.09, "lowest_empty": -1.75}}, "dipole_e_Å": -0.49}, {"state": "the arriving gas", "is": "a molecule of SiH₄", "lengths_Å": {"Si102–H104": 1.48}, "stiff_vibrations_per_cm": [2237, 2242, 2242, 2244], "bonded_neighbours_Å": {"Si102": "H103 1.48, H105 1.48, H104 1.48, H106 1.48", "H104": "Si102 1.48"}, "bader_charges_e": {"Si102": 2.77, "H104": -0.69}, "homo_lumo_gap_eV": {"r²SCAN+rVV10": 8.81, "HSE06-D3(BJ)": 9.02}}, {"state": "the adsorbed complex", "is": "a minimum off the path, the lowest that was found with the gas whole, which may lie at another site", "energy_eV": -0.33, "lengths_Å": {"Si102–H104": 1.49, "Si102–O94": 3.23, "Si102–O89": 3.25}, "stiff_vibrations_per_cm": [2193, 2238, 2245, 2250, 3489, 3644], "bonded_neighbours_Å": {"O89": "Si62 1.63, Si75 1.64", "O94": "H95 0.97, Si72 1.60", "Si102": "H106 1.48, H105 1.48, H103 1.48, H104 1.49", "H104": "Si102 1.49"}, "bader_charges_e": {"O89": -1.68, "O94": -1.48, "Si102": 2.77, "H104": -0.7, "sum over the atoms from the gas": 0.01}, "gap_eV": {"r²SCAN+rVV10": 6.21, "HSE06-D3(BJ)": 7.29}, "dipole_e_Å": -0.47}, {"state": "the path's start", "is": "a minimum", "energy_eV": -0.23, "lengths_Å": {"H99–H104": 3.54, "Si102–O96": 3.07, "H97–O98": 1.8, "O98–H99": 0.96, "Si102–H104": 1.48, "O96–H97": 0.97}}, {"state": "the saddle", "is": "a saddle", "energy_eV": 1.17, "lengths_Å": {"H99–H104": 1.03, "Si102–O96": 1.83, "H97–O98": 1.37, "O98–H99": 1.19, "Si102–H104": 1.71, "O96–H97": 1.09}, "angles_deg": {"O98–H99–H104": 162, "Si102–H104–H99": 121, "H104–Si102–O96": 82, "H97–O96–Si102": 111, "H99–O98–H97": 78, "O96–H97–O98": 159}, "imaginary_wavenumber_per_cm": 1025, "stiff_vibrations_per_cm": [1377, 1684, 1789, 1905, 2047, 2184, 2199], "bonded_neighbours_Å": {"O96": "H97 1.09, Si72 1.68, Si102 1.83", "H97": "O96 1.09", "O98": "H99 1.19, Si74 1.61", "H99": "O98 1.19", "Si102": "H106 1.49, H105 1.49, H103 1.52, H104 1.71, O96 1.83", "H104": "Si102 1.71"}, "bader_charges_e": {"O96": -1.58, "H97": 0.66, "O98": -1.45, "H99": 0.47, "Si102": 2.89, "H104": -0.56}, "gap_eV": {"r²SCAN+rVV10": 4.68, "HSE06-D3(BJ)": 5.42}, "dipole_e_Å": -0.48}, {"state": "the path's end", "is": "a minimum", "energy_eV": -0.86, "lengths_Å": {"H99–H104": 0.74, "Si102–O96": 1.66, "H97–O98": 0.97, "O98–H99": 2.67, "Si102–H104": 3.84, "O96–H97": 1.88}, "stiff_vibrations_per_cm": [2221, 2244, 2257, 3624, 4399], "bonded_neighbours_Å": {"O96": "Si72 1.63, Si102 1.66", "H97": "O98 0.97", "O98": "H97 0.97, Si74 1.60", "H99": "H104 0.74", "Si102": "H106 1.48, H105 1.48, H103 1.48, O96 1.66", "H104": "H99 0.74"}, "bader_charges_e": {"O96": -1.68, "H97": 0.64, "O98": -1.48, "H99": 0.02, "Si102": 2.94, "H104": -0.02}, "gap_eV": {"r²SCAN+rVV10": 6.42, "HSE06-D3(BJ)": 7.47}, "dipole_e_Å": -0.4}, {"state": "the surface after the step", "is": "a minimum", "lengths_Å": {"Si102–O96": 1.66, "H97–O98": 0.97, "O96–H97": 1.89}, "stiff_vibrations_per_cm": [2221, 2240, 2254, 3635], "bonded_neighbours_Å": {"O96": "Si72 1.63, Si102 1.66", "H97": "O98 0.97", "O98": "H97 0.97, Si74 1.60", "Si102": "H106 1.48, H105 1.48, H103 1.48, O96 1.66"}, "bader_charges_e": {"O96": -1.68, "H97": 0.64, "O98": -1.48, "Si102": 2.94}, "gap_eV": {"r²SCAN+rVV10": 6.41, "HSE06-D3(BJ)": 7.47}, "band_edges_from_the_vacuum_eV": {"r²SCAN+rVV10": {"highest_filled": -8.2, "lowest_empty": -1.78}, "HSE06-D3(BJ)": {"highest_filled": -9.05, "lowest_empty": -1.58}}, "dipole_e_Å": -0.38}, {"state": "the leaving gas", "is": "a molecule of H₂", "lengths_Å": {"H99–H104": 0.74}, "stiff_vibrations_per_cm": [4431], "bonded_neighbours_Å": {"H99": "H104 0.74", "H104": "H99 0.74"}, "bader_charges_e": {"H99": 0.0, "H104": 0.0}, "homo_lumo_gap_eV": {"r²SCAN+rVV10": 10.91, "HSE06-D3(BJ)": 11.48}}]}, "structures": {"about": "Positions in Å of the reacting groups and the atoms that hold them, with the vacuum along +z. The slab is periodic in its plane, so two bonded atoms may be printed a cell apart. The minima and saddles are r²SCAN+rVV10's.", "the path's start": "Si72 8.35 6.44 14.71; Si74 7.38 1.92 14.80; O96 7.28 5.74 15.68; H97 7.28 4.77 15.78; O98 7.34 2.99 16.03; H99 7.42 2.67 16.93; Si102 4.21 5.82 15.78; H103 4.60 7.25 15.72; H104 4.86 5.13 16.91; H105 4.48 5.13 14.50; H106 2.74 5.77 16.05", "the saddle": "Si72 8.35 6.39 14.71; Si74 7.40 1.94 14.84; O96 7.36 5.38 15.61; H97 7.61 4.33 15.76; O98 7.44 3.01 16.05; H99 6.41 3.48 16.41; Si102 5.55 5.63 15.75; H103 5.75 6.94 15.00; H104 5.67 4.16 16.62; H105 4.65 4.93 14.81; H106 4.94 6.16 17.00", "the path's end": "Si72 8.38 6.51 14.69; Si74 7.41 1.94 14.83; O96 7.30 5.74 15.64; H97 7.50 3.89 15.93; O98 7.49 2.93 16.09; H99 5.63 3.02 18.00; Si102 5.73 6.12 16.00; H103 5.35 7.35 15.26; H104 5.15 3.28 18.51; H105 4.87 5.00 15.58; H106 5.61 6.35 17.45"}, "run_times": ["search for the step's paths with the learned potential PET-MAD and D3(BJ) (106 atoms): 2,526 s on 16 vCPUs (AMD EPYC).", "first guesses at the step's saddles with the learned potential PET-MAD and D3(BJ) (106 atoms): 417 s on 16 vCPUs (AMD EPYC).", "searches for saddles and their ends with a learned potential, and not DFT, 3 runs (106 atoms): 38 to 140 s each on one shared H100.", "turning groups about their bonds, with no energies: 1 s on 4 vCPUs (AMD EPYC).", "relaxations with a learned potential, and not DFT, 2 runs (104 to 106 atoms): 28 to 45 s each on one shared H100.", "checks of the proposed structures with the learned potential PET-MAD and D3(BJ), 2 runs (106 atoms): 45 to 121 s each on 8 vCPUs (Intel Xeon).", "r²SCAN+rVV10 relaxation in our DFT code, with the learned potential PET-MAD choosing the steps, 10 runs (101 to 106 atoms): 30 to 85 s each on 16 vCPUs (AMD EPYC).", "r²SCAN+rVV10 single point in our DFT code, with a search for lower electronic states, 13 runs (101 to 106 atoms): 40 to 79 s each on 16 vCPUs (AMD EPYC, Intel Xeon).", "r²SCAN+rVV10 relaxation of a molecule in our DFT code, with the learned potential PET-MAD choosing the steps, 2 runs (2 to 5 atoms): 15 to 18 s each on 8 vCPUs (AMD EPYC).", "r²SCAN+rVV10 single point of a molecule in our DFT code, with a search for lower electronic states, 2 runs (2 to 5 atoms): 20 to 25 s each on 8 vCPUs (AMD EPYC).", "r²SCAN+rVV10 search for saddles and their ends in our DFT code, with the learned potential PET-MAD choosing the steps (106 atoms): 973 s on 16 vCPUs (AMD EPYC).", "search for the lowest product with the learned potential PET-MAD and D3(BJ) (106 atoms): 406 s on 16 vCPUs (Intel Xeon).", "rev-vdW-DF2 single point in our DFT code, with a search for lower electronic states, 2 runs (101 to 104 atoms): 30 to 35 s each on 16 vCPUs (AMD EPYC).", "RPBE single point in our DFT code, with a search for lower electronic states, 2 runs (101 to 104 atoms): 18 to 30 s each on 16 vCPUs (AMD EPYC).", "HSE06-D3(BJ) single point in our DFT code, with a search for lower electronic states, 2 runs (101 to 104 atoms): 15 to 17 s each on one H200.", "ωB97M-V single point in our DFT code, with a search for lower electronic states, 2 runs (101 to 104 atoms): 24 to 30 s each on one H200.", "rev-vdW-DF2 single point of a molecule in our DFT code, with a search for lower electronic states, 2 runs (2 to 5 atoms): 14 s each on 8 vCPUs (AMD EPYC).", "RPBE single point of a molecule in our DFT code, with a search for lower electronic states, 2 runs (2 to 5 atoms): 8 to 9 s each on 8 vCPUs (AMD EPYC).", "HSE06-D3(BJ) single point of a molecule in our DFT code, with a search for lower electronic states, 2 runs (2 to 5 atoms): 15 s each on 8 vCPUs (AMD EPYC).", "ωB97M-V single point of a molecule in our DFT code, with a search for lower electronic states, 2 runs (2 to 5 atoms): 38 to 39 s each on 8 vCPUs (AMD EPYC).", "rev-vdW-DF2 single points on 4 structures in our DFT code, with a search for lower electronic states (106 atoms): 152 s on 16 vCPUs (AMD EPYC).", "RPBE single points on 4 structures in our DFT code, with a search for lower electronic states (106 atoms): 89 s on 16 vCPUs (AMD EPYC).", "HSE06-D3(BJ) single points on 4 structures in our DFT code, with a search for lower electronic states (106 atoms): 58 s on one H200.", "ωB97M-V single points on 4 structures in our DFT code, with a search for lower electronic states (106 atoms): 81 s on one H200.", "r²SCAN+rVV10 force constants by finite differences in our DFT code, 5 runs (101 to 106 atoms): 220 to 558 s each on 16 vCPUs (AMD EPYC).", "r²SCAN+rVV10 force constants by finite differences in our DFT code, 2 runs (2 to 5 atoms): 32 to 65 s each on 8 vCPUs (AMD EPYC).", "single points of a molecule or a capped cluster in HSE06-D3(BJ), ωB97M-V, r²SCAN+rVV10, in a triple-zeta basis, in our DFT code, 7 runs (2 to 17 atoms): 5 to 13 s each on 8 vCPUs (AMD EPYC).", "CCSD(T) of a molecule or a capped cluster in a triple-zeta basis, with MP2 in a quadruple-zeta one, in our DFT code, 7 runs (2 to 17 atoms): 5 to 87 s each on 8 vCPUs (AMD EPYC)."]}